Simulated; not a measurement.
{"what": "the Ga 2p, Al 2p and N 1s XPS lines at a defect", "defect": "a vacancy of N", "place": "6.0 Å into the Al₀.₂₅Ga₀.₇₅N from interface 1, the Ga face, (0001), of GaN under Al₀.₂₅Ga₀.₇₅N", "stack": "Al₀.₂₅Ga₀.₇₅N on GaN(0001)", "series": ["XPS lines: the N vacancy in a stack of Al₀.₂₅Ga₀.₇₅N on GaN(0001), by its depth at interface 1, the Ga face, (0001), of GaN under Al₀.₂₅Ga₀.₇₅N"], "model": "The clean cell has 320 atoms and is 12.7 × 11.0 Å in the plane. It repeats 13 Å of GaN and 13 Å of Al₀.₂₅Ga₀.₇₅N, with no vacuum. The cell is a coherent (0001) superlattice of 13 Å of GaN and 13 Å of Al₀.₂₅Ga₀.₇₅N, with GaN's r²SCAN lattice constant in the plane (a = 3.184 Å). The Al₀.₂₅Ga₀.₇₅N is stretched by 0.7%. An alloy is ordered, so that each site's four neighbours have their sublattice's mean composition, and its band edges differ somewhat from a random one's. The stack has no carriers to screen its interfaces' polarisation charges, so each layer has a field, and there is no electron gas. It was built from the ideal lattices, and r²SCAN relaxed its atoms and its period.", "method": "XPS binding energies by ΔSCF in VASP 6.6.1, with plane waves to 420 eV and PAW potentials, in the screened hybrid HSE06, the meta-GGA r²SCAN and the GGA PBEsol, each self-consistent. A binding energy is the total energy with one core electron taken from one atom, less the ground state's, with the atoms held. The valence electrons relax about the hole. The hole is spherical and has no spin, and the other core electrons are frozen, so there are no multiplets, spin–orbit splittings, satellites or widths. The structures were relaxed beforehand in our DFT code's HSE06. The runs have the one k-point (¼, ¼, ¼). The electron leaves the cell, and the hole's periodic images are removed by this study's own solution of Komsa and Pasquarello's model, with the layers' calculated optical permittivities. That leaves a lone hole at its nearest interface, with the thick layer on each side going on for ever, and with any layer of under 8.5 Å between them as it is. No layer has free carriers. The defect has the lowest form that a search found near its site, from starts that were built by rule or proposed by learned potentials. It's named as it was built, and its bonds show what it became. Only a few of the added and near atoms have a hole. Most near ones were picked for a bond to an added atom or for the largest change of their potential in our DFT code, so they aren't typical. Each charge has the spin that a search for lower electronic states found in our DFT code, and keeps it with the hole. Of the charges that stayed at the defect, those given are up to three that HSE06 has lowest as the Fermi level crosses the gap of GaN, with the one at its top, and the neutral one of a bare O vacancy. None under −4 was tried, and those over +4 only for some impurities and added protons. The defect's own images are removed by that model too, with static permittivities, and its cell is lined up with the clean stack at the far atoms. The PAW files are Al_GW, Ga_d and N. VASP's warning from BRMIX comes once, as a charged cell's run starts from neutral atoms' densities, and is harmless there. Where mixing didn't settle, a run went on by direct minimisation, and any error from FEXCP is that first try's.", "known_errors": "Against measurements, this study's HSE06 values (r²SCAN's at metals) were off on average by 0.32 eV (28.4%) in 55 shifts of atoms at interfaces or defects (with the right sign in 50 of the 51 of 0.3 eV or more), 0.33 eV (12.1%) in 16 shifts between layers (with the right sign in 16 of the 16 of 0.3 eV or more) and 0.42 eV (42% of a typical shift of 1 eV) in 38 lines counted from another element's or from a metal's Fermi level. Our marks are 25% with nine right signs in ten for each of the first two groups, and 0.5 eV for the third. By those, the first misses. Without GeO₂'s values, whose miss led us to change Ge's PAW file, the first group was 0.29 eV (26.6%) off, and the first misses. 49 more measured values have no calculated one. A measured peak's assignment to a bonding is itself often inferred, and some were measured on another shell, as Ga's and Ge's 3d. Of the shifts in the first two groups, Ga's 6 were 0.39 eV (55%) off, too small. As a test of the frozen core, HSE06's shifts between gas molecules were set against all-electron ΔSCF in PySCF: Ga 2p was, on average over 2 shifts, 0.08 eV (5%) too large; Al 2p was, on average over 2 shifts, 0.15 eV (12%) off; N 1s was, on average over 5 shifts, 0.07 eV (2%) off. In r²SCAN, a cell of twice the area moved six shifts in three clean stacks by up to 0.04 eV (4% of a shift of 1 eV), and a 4 × 4 mesh of k-points by up to 0.01. A shift between two layers includes this model's interface dipole. Its error can only be judged from the band offsets, which have the functional's own error too. Over this study's defects the size checks average 0.02, 0.03 and 0.07 eV at charges 0, ±1 and ±2 (about 9, 3 and 6% of the initial-state changes), though far-reaching forms have none. At ±3 and ±4, where few have one, the correction for the defect's images averages 0.4 eV (25%). No higher charge has one, so those are the least sure. ", "notes": ["No value is given where the hole pulls an empty level under the filled ones, and draws electrons into it, which sudden photoemission need not do. That is so in r²SCAN and PBEsol for Ga253 in charge +3."], "conventions": "A shift is positive where the binding energy is higher, and counts from a layer's mean line in the clean stack: Ga 2p and N 1s from that of the GaN and Al 2p from that of the Al₀.₂₅Ga₀.₇₅N. A mean line is that of the layer's regular inner atoms, with their mean initial state and the mean screening of up to three of them. A shift's initial-state part is that of the core's Kohn–Sham level in the ground state, and its final-state part is the rest, which comes from how the hole is screened. Each binding energy is calculated as a difference from the same line in a gas, and put on an absolute scale by the measured Al 2p at 79.33 eV in Al(C₅H₇O₂)₃ (as given in Schaaf, Lawrence Berkeley Laboratory preprint LBL-4176, 1975, on an old scale that is probably about 0.2 eV low) and N 1s at 405.56 eV in NH₃ (as given in Huang, J. Chem. Theory Comput., 20, 7990, 2024). A shift uses no measured value. The valence edge of GaN is its bulk's, at the layer's middle in the clean stack, in each functional's own bands, and a crystal's includes spin–orbit coupling. Its distance from this cell's last filled level is our DFT code's, with r²SCAN's for PBEsol. A measurement from the Fermi level is higher by that level's height over the edge. An IAO charge is an atom's charge in our DFT code's intrinsic atomic orbitals, in HSE06, without the hole. Atoms keep their numbers in the clean stack. A depth counts from the plane that divides two layers, which an interface's own atoms can lie on either side of. Interface 1 is the Ga face, (0001), of GaN under Al₀.₂₅Ga₀.₇₅N. Interface 2 is the N face, (000-1), of GaN against Al₀.₂₅Ga₀.₇₅N. Added atoms follow the last. A change is an atom's binding energy with the defect, less its own in the clean stack. Places in Å count from the defect's centre, with z across the layers. A size check is what a cell of twice the area, relaxed again, would add to a line's initial-state part, going by the potential at that atom in our DFT code's HSE06. The values don't include it.", "mean_lines_of_the_clean_stack": [{"line": "Ga 2p", "layer": "GaN", "inner_atoms": 48, "of_which_a_hole_counts_in_the_mean": 1, "shift_eV": "the zero", "Ga 2p binding energy from the valence edge of GaN, less that of gaseous GaCl₃ from the vacuum, eV": {"HSE06": -11.14, "r²SCAN": -10.56, "PBEsol": -10.24}, "standard_deviation_of_their_initial_state_shifts_in_PBEsol_eV": 0.02, "slope_of_the_layer's_initial_state_shifts_along_z_in_PBEsol_eV_per_nm": 0.08, "part of the line that is screening by the other layers, in the continuum model, eV": 0.0}, {"line": "N 1s", "layer": "GaN", "inner_atoms": 48, "of_which_a_hole_counts_in_the_mean": 1, "shift_eV": "the zero", "N 1s binding energy from the valence edge of GaN, eV": {"HSE06": 395.25, "r²SCAN": 395.71, "PBEsol": 396.17}, "standard_deviation_of_their_initial_state_shifts_in_PBEsol_eV": 0.02, "slope_of_the_layer's_initial_state_shifts_along_z_in_PBEsol_eV_per_nm": 0.08, "part of the line that is screening by the other layers, in the continuum model, eV": 0.0}, {"line": "Al 2p", "layer": "Al₀.₂₅Ga₀.₇₅N", "inner_atoms": 12, "of_which_a_hole_counts_in_the_mean": 1, "shift_eV": "the zero", "Al 2p binding energy from the valence edge of GaN, eV": {"HSE06": 71.57, "r²SCAN": 72.12, "PBEsol": 72.41}, "standard_deviation_of_their_initial_state_shifts_in_PBEsol_eV": 0.02, "slope_of_the_layer's_initial_state_shifts_along_z_in_PBEsol_eV_per_nm": -0.09, "part of the line that is screening by the other layers, in the continuum model, eV": 0.0}, {"line": "Ga 2p", "layer": "Al₀.₂₅Ga₀.₇₅N", "inner_atoms": 36, "of_which_a_hole_counts_in_the_mean": 1, "shift_eV": {"HSE06": 0.1, "r²SCAN": 0.1, "PBEsol": 0.1}, "Ga 2p binding energy from the valence edge of GaN, less that of gaseous GaCl₃ from the vacuum, eV": {"HSE06": -11.04, "r²SCAN": -10.46, "PBEsol": -10.14}, "standard_deviation_of_their_initial_state_shifts_in_PBEsol_eV": 0.02, "slope_of_the_layer's_initial_state_shifts_along_z_in_PBEsol_eV_per_nm": -0.09, "part of the line that is screening by the other layers, in the continuum model, eV": 0.0}, {"line": "N 1s", "layer": "Al₀.₂₅Ga₀.₇₅N", "inner_atoms": 48, "of_which_a_hole_counts_in_the_mean": 1, "shift_eV": {"HSE06": -0.06, "r²SCAN": -0.05, "PBEsol": -0.06}, "N 1s binding energy from the valence edge of GaN, eV": {"HSE06": 395.19, "r²SCAN": 395.66, "PBEsol": 396.1}, "standard_deviation_of_their_initial_state_shifts_in_PBEsol_eV": 0.03, "slope_of_the_layer's_initial_state_shifts_along_z_in_PBEsol_eV_per_nm": -0.09, "part of the line that is screening by the other layers, in the continuum model, eV": 0.0}], "the_same_atoms_in_the_clean_stack": [{"atom": "Ga253", "place": "6.1 Å into the Al₀.₂₅Ga₀.₇₅N from interface 2", "bonds_angstrom": {"N225": 1.95, "N234": 1.956, "N232": 1.956, "N269": 1.959}, "iao_charge": 0.85, "Ga 2p shift, eV": {"HSE06": 0.1, "r²SCAN": 0.1, "PBEsol": 0.1}, "parts_of_PBEsol's_shift_eV": {"initial_state": 0.06, "final_state": 0.04}}, {"atom": "Al209", "place": "4.2 Å into the Al₀.₂₅Ga₀.₇₅N from interface 1", "bonds_angstrom": {"N225": 1.893, "N205": 1.9, "N197": 1.9, "N201": 1.9}, "iao_charge": 1.08, "Al 2p shift, eV": {"HSE06": 0.03, "r²SCAN": 0.02, "PBEsol": 0.02}, "parts_of_PBEsol's_shift_eV": {"initial_state": 0.03, "final_state": -0.01}}, {"atom": "N161", "place": "1.0 Å into the Al₀.₂₅Ga₀.₇₅N from interface 1", "bonds_angstrom": {"Ga189": 1.945, "Ga185": 1.945, "Ga181": 1.945, "Ga145": 1.948}, "iao_charge": -0.86, "N 1s shift, eV": {"HSE06": 0.02, "r²SCAN": 0.02, "PBEsol": 0.02}, "parts_of_PBEsol's_shift_eV": {"initial_state": 0.01, "final_state": 0.01}}], "with_the_defect": [{"charge": "+3", "net_spin_moment_mu_B": 0, "Fermi levels at which our DFT code's HSE06 has it lowest of the charges that stayed at the defect, in eV over the valence edge of GaN where that layer comes nearest, in a gap of 3.21 eV": [0.0, 0.62], "place": "6.1 Å into the Al₀.₂₅Ga₀.₇₅N from interface 1", "new_bonds_angstrom": {"N161–Al209": 2.21}, "atoms_with_a_hole": [{"atom": "Ga253", "which": "2.4 Å from the defect's centre", "place": "6.0 Å into the Al₀.₂₅Ga₀.₇₅N from interface 2", "bonds_angstrom": {"N234": 1.869, "N232": 1.87, "N269": 1.872}, "bond_angles_degrees": [117, 117, 122], "iao_charge": 0.89, "Ga 2p shift, eV": {"HSE06": 2.02}, "change_eV": {"HSE06": 1.93}, "size_check_eV": 0.04}, {"atom": "Al209", "which": "2.7 Å from the defect's centre", "place": "3.4 Å into the Al₀.₂₅Ga₀.₇₅N from interface 1", "bonds_angstrom": {"N205": 1.841, "N197": 1.841, "N201": 1.841, "N161": 2.209}, "iao_charge": 1.11, "Al 2p shift, eV": {"HSE06": 1.6, "r²SCAN": 1.51, "PBEsol": 1.45}, "parts_of_PBEsol's_shift_eV": {"initial_state": 1.47, "final_state": -0.02}, "change_eV": {"HSE06": 1.57, "r²SCAN": 1.49, "PBEsol": 1.42}, "parts_of_PBEsol's_change_eV": {"initial_state": 1.44, "final_state": -0.02}, "size_check_eV": 0.1}, {"atom": "N161", "which": "4.9 Å from the defect's centre", "place": "1.2 Å into the Al₀.₂₅Ga₀.₇₅N from interface 1", "bonds_angstrom": {"Ga189": 1.982, "Ga181": 1.982, "Ga185": 1.982, "Ga145": 2.128, "Al209": 2.209}, "iao_charge": -0.88, "N 1s shift, eV": {"HSE06": 1.23, "r²SCAN": 1.19, "PBEsol": 1.13}, "parts_of_PBEsol's_shift_eV": {"initial_state": 1.25, "final_state": -0.12}, "change_eV": {"HSE06": 1.22, "r²SCAN": 1.17, "PBEsol": 1.11}, "parts_of_PBEsol's_change_eV": {"initial_state": 1.24, "final_state": -0.13}, "size_check_eV": 0.04}], "near_atoms_angstrom": {"Ga253": [-1.92, 1.11, 0.8], "Ga249": [0.0, -2.22, 0.8], "Ga245": [1.92, 1.11, 0.8], "Al209": [0.0, 0.0, -2.68], "N205": [-1.59, 0.92, -2.52], "N201": [0.0, -1.83, -2.52], "N197": [1.59, 0.92, -2.52], "N269": [-1.56, 0.9, 2.62], "N265": [0.0, -1.81, 2.62], "N261": [1.56, 0.9, 2.62], "N234": [-3.18, -0.04, 0.05], "N233": [3.19, -0.04, 0.05], "N238": [-1.63, -2.74, 0.05], "N229": [1.63, -2.74, 0.05], "N232": [-1.56, 2.78, 0.05], "N240": [1.56, 2.78, 0.05], "Al273": [0.0, 0.0, 3.24], "N161": [0.0, 0.0, -4.89]}, "PBEsol's initial-state changes of the near atoms' lines, with no hole, eV": {"Ga253 2p": 1.92, "Ga249 2p": 1.9, "Ga245 2p": 1.92, "Al209 2p": 1.44, "N205 1s": 0.9, "N201 1s": 0.9, "N197 1s": 0.9, "N269 1s": 1.29, "N265 1s": 1.29, "N261 1s": 1.29, "N234 1s": 1.23, "N233 1s": 1.23, "N238 1s": 1.22, "N229 1s": 1.21, "N232 1s": 1.21, "N240 1s": 1.22, "Al273 2p": 1.18}}, {"charge": "+1", "net_spin_moment_mu_B": 0, "Fermi levels at which our DFT code's HSE06 has it lowest of the charges that stayed at the defect, in eV over the valence edge of GaN where that layer comes nearest, in a gap of 3.21 eV": [0.63, 3.21], "place": "6.1 Å into the Al₀.₂₅Ga₀.₇₅N from interface 1", "atoms_with_a_hole": [{"atom": "Ga253", "which": "2.0 Å from the defect's centre", "place": "6.1 Å into the Al₀.₂₅Ga₀.₇₅N from interface 2", "bonds_angstrom": {"N269": 1.938, "N234": 1.944, "N232": 1.944}, "bond_angles_degrees": [109, 109, 112], "iao_charge": 0.67, "Ga 2p shift, eV": {"HSE06": 0.67, "r²SCAN": 0.6, "PBEsol": 0.57}, "parts_of_PBEsol's_shift_eV": {"initial_state": 0.93, "final_state": -0.36}, "change_eV": {"HSE06": 0.57, "r²SCAN": 0.5, "PBEsol": 0.47}, "parts_of_PBEsol's_change_eV": {"initial_state": 0.88, "final_state": -0.41}, "size_check_eV": 0.01}, {"atom": "Al209", "which": "2.1 Å from the defect's centre", "place": "4.0 Å into the Al₀.₂₅Ga₀.₇₅N from interface 1", "bonds_angstrom": {"N205": 1.856, "N201": 1.856, "N197": 1.856}, "bond_angles_degrees": [115, 115, 115], "iao_charge": 1.0, "Al 2p shift, eV": {"HSE06": 0.9, "r²SCAN": 0.81, "PBEsol": 0.81}, "parts_of_PBEsol's_shift_eV": {"initial_state": 1.13, "final_state": -0.32}, "change_eV": {"HSE06": 0.87, "r²SCAN": 0.79, "PBEsol": 0.79}, "parts_of_PBEsol's_change_eV": {"initial_state": 1.1, "final_state": -0.31}, "size_check_eV": 0.01}, {"atom": "N161", "which": "5.1 Å from the defect's centre", "place": "1.0 Å into the Al₀.₂₅Ga₀.₇₅N from interface 1", "bonds_angstrom": {"Ga185": 1.944, "Ga189": 1.944, "Ga181": 1.944, "Ga145": 1.969}, "iao_charge": -0.86, "N 1s shift, eV": {"HSE06": 0.36, "r²SCAN": 0.35, "PBEsol": 0.34}, "parts_of_PBEsol's_shift_eV": {"initial_state": 0.36, "final_state": -0.02}, "change_eV": {"HSE06": 0.35, "r²SCAN": 0.33, "PBEsol": 0.32}, "parts_of_PBEsol's_change_eV": {"initial_state": 0.35, "final_state": -0.03}, "size_check_eV": 0.01}], "near_atoms_angstrom": {"Ga249": [0.0, -1.83, 0.69], "Ga253": [-1.59, 0.92, 0.69], "Ga245": [1.59, 0.92, 0.69], "Al209": [0.0, 0.0, -2.06], "N205": [-1.56, 0.9, -2.49], "N201": [0.0, -1.81, -2.49], "N197": [1.56, 0.9, -2.48], "N238": [-1.61, -2.72, 0.06], "N232": [-1.55, 2.76, 0.06], "N229": [1.61, -2.72, 0.06], "N234": [-3.16, -0.04, 0.06], "N240": [1.55, 2.76, 0.06], "N233": [3.16, -0.04, 0.06], "N265": [0.0, -1.79, 2.62], "N269": [-1.55, 0.9, 2.62], "N261": [1.55, 0.9, 2.62], "Al273": [0.0, 0.0, 3.25], "N161": [0.0, 0.0, -5.07]}, "PBEsol's initial-state changes of the near atoms' lines, with no hole, eV": {"Ga249 2p": 0.87, "Ga253 2p": 0.88, "Ga245 2p": 0.88, "Al209 2p": 1.1, "N205 1s": 0.5, "N201 1s": 0.5, "N197 1s": 0.5, "N238 1s": 0.46, "N232 1s": 0.46, "N229 1s": 0.46, "N234 1s": 0.46, "N240 1s": 0.45, "N233 1s": 0.47, "N265 1s": 0.44, "N269 1s": 0.44, "N261 1s": 0.44, "Al273 2p": 0.3}}], "agreement_of_the_functionals_on_the_changes": {"margin": 0.1, "all methods": {"on_each_atom's_sign": {"agree": 5, "disagree": 0}, "on_each_pair's_order": {"agree": 10, "disagree": 0}}, "r²SCAN against HSE06": {"on_each_atom's_sign": {"agree": 5, "disagree": 0}, "on_each_pair's_order": {"agree": 10, "disagree": 0}, "mean_difference": -0.06, "mean_absolute_difference_as_percent_of_the_mean_size": 6.6, "mean_absolute_difference_in_changes_between_atoms_as_percent_of_their_mean_size": 4.9}, "PBEsol against HSE06": {"on_each_atom's_sign": {"agree": 5, "disagree": 0}, "on_each_pair's_order": {"agree": 10, "disagree": 0}, "mean_difference": -0.094, "mean_absolute_difference_as_percent_of_the_mean_size": 10.3, "mean_absolute_difference_in_changes_between_atoms_as_percent_of_their_mean_size": 8.7}}, "median minutes for one hole on 32 CPUs, with each functional starting from the last one's orbitals": {"PBEsol": 12.4, "r²SCAN": 8.8, "HSE06": 106.0}, "run_times": ["single points of the ground state in VASP, in PBEsol, then r²SCAN, then HSE06, 3 runs (319 to 320 atoms): 7,997 to 9,260 s each on 32 vCPUs (AMD EPYC).", "single points with a core hole in VASP, in PBEsol, then r²SCAN, then HSE06, 14 runs (319 to 320 atoms): 5,582 to 12,123 s each on 32 vCPUs (AMD EPYC, Intel Xeon).", "single points with a core hole in VASP, in PBEsol, then r²SCAN, 2 runs (319 atoms): 1,131 to 1,694 s each on 32 vCPUs (AMD EPYC, Intel Xeon).", "single points with a core hole and no empty bands in VASP, from PBEsol's ground state, in PBEsol, then r²SCAN (319 atoms): 2,699 s on 32 vCPUs (AMD EPYC)."]}